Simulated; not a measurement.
{"formula": "MnCu8", "space_group": "I4/mmm", "property": "magnetocrystalline anisotropy and orbital moments", "method": {"name": "r²SCAN with spin–orbit coupling, in the projected form, by second variation, summed by tetrahedra", "program": "dft", "known_error": "On 20 ferromagnetic metals in our tests, given their measured structures and orders, it had the measured easy direction for 16 and the anisotropy constant within a factor of two for 10, but another order can reverse its sign. r²SCAN has no unique form for spins that can tilt. On 60 random magnets with small cells, in the DFT code but with smearing, older PAW data and coarser k-meshes, the spin–orbit part in its multicollinear form, which we trust less, differed from the projected form's by a median of 21%, and had the other sign for 6. In the projected form, second variation came within 10% of self-consistent runs for 56 of the 58 of those that had both."}, "notes": ["The anisotropy is for 0 K, and includes the dipolar energy. We haven't tested the orbital moments against measurements.", "An element's sites are numbered as they come in the structure.", "The remaining notes are on the crystal's structure and ground state.", "r²SCAN can give a metal moments that are too large, or that the real one lacks, and can choose the wrong order."], "values": {"anisotropy_constant_MJ_per_m3": 0.12, "anisotropy_energy_meV_per_magnetic_atom": 0.077, "easy_axis": "c", "direction_is_clear_of_the_k_point_error": true, "orbital_moments_μB": {"spins along c": {"Mn": 0.009, "Cu1": 0.004}, "spins along a": {"Mn": 0.01, "Cu1": 0.004}}}, "structure": {"cell": {"a": 7.67, "c": 3.621}, "sites": [["Mn", "2a", 0, 0, 0], ["Cu", "8h", 0.3306, 0.3306, 0], ["Cu", "8i", 0.3358, 0, 0]], "relaxed_in": "r²SCAN", "starting_structure": "a calculated one from the Alexandria database"}, "ground_state": {"method": "r²SCAN", "program": "dft", "energy_above_hull_meV_per_atom": 20, "magnetic_order": "antiferromagnetic"}, "notes_on_the_results": {"notes": ["In the calculated order, spins are parallel out to 3.62 Å, and opposed in all of the Mn–Mn pairs at 5.72 Å and in none at 7.24 Å. The real crystal's pattern can be another.", "Spin–orbit coupling is added to the collinear state by second variation. In r²SCAN the spin moments within atomic spheres are Mn ±3.92, Cu1 ±0.06 μB.", "The easy axis is c. Spins at right angles to it, along a, cost 0.077 meV per magnetic atom more, so K = 0.116 MJ/m³, to within about 0.006 from the k-points and how they are summed.", "In meV per magnetic atom, the energy along a less that along c is made of +0.008 from spin–orbit coupling in second variation with smearing, +0.003 from removing the smearing and +0.067 from the dipolar fields between the atoms (without a sample's shape). Half the change in each element's spin–orbit energy is Mn −0.004, Cu +0.011. That splits what two elements cause together equally between them, and would add up to the first part if second order were exact.", "Orbital moments are means over a site's atoms, projected on orthogonalised (Löwdin) atomic orbitals, in second variation, and positive where parallel to the atom's spin.", "The dipolar part is summed over the spin density of the run without spin–orbit coupling. It leaves out each atom's field on itself, taking an atom to be all the points that lie nearest to it. With touching spheres as the atoms, it would be +0.066 meV per magnetic atom, in place of +0.067.", "In its projected form, r²SCAN sees the spin density only along the direction that is being tested, so a tilt of the spins away from that direction has no exchange field.", "The finest k-mesh has 2,000 points. The directions' energies are summed on it by tetrahedra, which have no smearing but converge more slowly with the k-mesh. The density, the spin and orbital moments and the elements' shares have a Gaussian smearing of 0.1 eV. The PAW data and the cutoff, of 528 eV, are the defaults of the DFT code."]}, "run_times": {"this_property": ["r²SCAN single point (18 atoms, 250 k-points, spin-polarised): 18 s on 8 vCPUs (Intel Xeon).", "NumPy and SciPy, dipolar sum over the spin density: 5 s on 8 vCPUs (Intel Xeon).", "r²SCAN single point with force-theorem magnetic anisotropy, continued from the converged state (18 atoms, 250 k-points, 2,000-point k-mesh for the non-self-consistent bands, spin-polarised): 7.8 min on 8 vCPUs (Intel Xeon).", "Together these used 66 vCPU-minutes."]}}